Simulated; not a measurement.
{"material": "Au₃Cu on AlGaAs₂(001)", "family": "metallic compounds on III–V and II–VI semiconductors", "design": {"semiconductor": "AlGaAs2", "face": "(001)", "contact": "Au3Cu"}, "name": "Au₃Cu on AlGaAs₂(001)", "semiconductor": "AlGaAs2", "semiconductor_face": "(001)", "contact": "Au3Cu", "contact_structure": "relaxed from COD 1510492", "contact_space_group": "Pm-3m", "spin": "none, so any magnetic order is left out", "terminating_element": null, "segregated_element": null, "method": "Periodic cells of alternating semiconductor and contact, each with two interfaces and its own orientation of the contact, which takes the strain. The learned potential PET-MAD chose each cell's endings and arrangement. Our DFT code then relaxed all but the semiconductor's middle in r²SCAN (PAW, 480 eV). A barrier joins r²SCAN's Fermi level to the bulk's HSE06 band edges through the electrostatic potential in that middle, with spin–orbit coupling in the valence edge. It and the interface energy are means of the cell's two interfaces. The interface energy is against the bulk semiconductor and the strained contact, whose strain energy is the learned potential's, at the chemical potentials given, which are in the middle of any range that is left free, and against the pure element for any added atoms. That with no reservoir has each cell at the potentials that favour it least, of those that the two crystals allow with the difference between the two mixed elements held as given. A relaxation has settled once its forces are under 0.12 eV/Å and the next step promises under 0.03 eV, or once they are under 0.35 eV/Å and two steps have gained under 0.03 eV.", "check_against_measurements": {"summary": "This method failed its comparison with measurements on such contacts. Against 47 published barriers of cleanly laid contacts on III–V crystals, nearly all pure metals and two on an antimony-covered face, it was 0.30 eV off (root mean square), and 0.19 eV too low on average. The difference between two contacts on one crystal was 0.22 eV off, which is worse than the 0.17 eV of predicting none, though the difference between two semiconductors under one metal did beat that. These compounds, the ordered alloys and interface energies are unchecked. So these values are this method's, and aren't known to be a real contact's.", "properties": {}}, "notes": ["arsenic's chemical potential is against its layers as r²SCAN relaxed them, which lie much further apart than in grey arsenic", "every interface is clean and at 0 K; the search lets the outer 3 to 4 Å of each crystal mix, which for a reactive metal can take up most or all of the contact, as that may be only 11 Å thick", "the search is short and can miss the lowest arrangement, and the barriers have no image lowering or band bending", "the k-mesh is shifted to leave out the zone's centre, so states at a band's very edge aren't sampled; a negative barrier means that the Fermi level lies in the band, and its size is rough", "VASP supplied the band edges' small steps from the k-mesh to the true extrema, and the spin–orbit shift", "the two mixed elements' chemical potentials differ as the energies of formation of AlAs and GaAs do, or as nearly as the contact allows", "AlGaAs₂ is an ordered crystal, which stands for the alloy with equal parts", "a parent compound's calculated gap is 0.2 to 0.4 eV too narrow, so this crystal's is probably narrower than the real alloy's"], "caution": "Some of these results are doubtful; see the notes after them.", "electron_barrier_eV": 1.08, "hole_barrier_eV": 0.65, "hse06_band_gap_eV": 1.74, "interface_energy_J_per_m2": 0.53, "interface_energy_with_no_reservoir_J_per_m2": 0.77, "values_are": "means over the cells", "cells_without_a_result": 0, "barrier_standard_error_eV": 0.1, "barrier_standard_error_is": "from the 0.14 eV by which such a contact's cells usually scatter", "chemical_potentials_against_the_elements_eV": {"Al": -0.79, "Ga": -0.45, "As": -0.45, "Au": -0.01, "Cu": -0.05}, "cells": [{"contact_face": "(100)", "contact_strains_percent": [0.1, 0.1], "area_angstrom2": 64.5, "formula": "Al20As32Au44Cu12Ga16", "electron_barrier_eV": 1.15, "hole_barrier_eV": 0.59, "interface_energy_J_per_m2": 0.38, "k_mesh": [4, 4, 1], "largest_force_eV_per_angstrom": 0.018, "relaxation_settled": true, "thickest_mixed_layer_angstrom": 0.0, "contact_atoms": 56, "contact_atoms_over_3.6_angstrom_from_the_semiconductors": 40, "structure_from_the_learned_potential": {"lattice_angstrom": [[8.029, 0.0, 0.0], [0.0, 8.029, 0.0], [4.016, 3.994, 38.544]], "species": ["Cu", "Cu", "Cu", "Cu", "Au", "Au", "Au", "Au", "Au", "Au", "Au", "Au", "Au", "Au", "Au", "Au", "Al", "Al", "Al", "Al", "As", "As", "As", "As", "Ga", "Ga", "Ga", "Ga", "As", "As", "As", "As", "Al", "Al", "Al", "Al", "As", "As", "As", "As", "Ga", "Ga", "Ga", "Ga", "As", "As", "As", "As", "Al", "Al", "Al", "Al", "As", "As", "As", "As", "Ga", "Ga", "Ga", "Ga", "As", "As", "As", "As", "Al", "Al", "Al", "Al", "As", "As", "As", "As", "Ga", "Ga", "Ga", "Ga", "As", "As", "As", "As", "Al", "Al", "Al", "Al", "Au", "Au", "Au", "Au", "Au", "Au", "Au", "Au", "Au", "Au", "Au", "Au", "Cu", "Cu", "Cu", "Cu", "Au", "Au", "Au", "Au", "Au", "Au", "Au", "Au", "Cu", "Au", "Cu", "Au", "Cu", "Au", "Cu", "Au", "Au", "Au", "Au", "Au", "Au", "Au", "Au", "Au"], "cartesian_positions_angstrom": [[-0.003, 4.024, -13.836], [4.012, 0.009, -13.837], [-0.003, 0.009, -13.836], [4.012, 4.024, -13.836], [6.019, 6.03, -13.821], [2.004, 6.03, -13.821], [2.004, 2.016, -13.821], [6.019, 2.016, -13.821], [-0.003, 2.015, -11.849], [-0.003, 6.029, -11.849], [4.012, 6.03, -11.849], [4.012, 2.014, -11.849], [6.02, 0.006, -11.646], [2.005, 0.006, -11.646], [2.005, 4.021, -11.646], [6.019, 4.021, -11.646], [6.021, 2.013, -10.017], [6.021, 6.028, -10.017], [2.006, 2.013, -10.017], [2.006, 6.028, -10.017], [4.014, 6.026, -8.53], [-0.0, 2.011, -8.529], [-0.0, 6.026, -8.53], [4.014, 2.011, -8.53], [4.017, 4.019, -7.095], [4.017, 8.034, -7.095], [0.002, 8.034, -7.095], [0.002, 4.019, -7.095], [6.024, 0.0, -5.671], [6.024, 4.015, -5.671], [2.01, 0.0, -5.671], [2.01, 4.015, -5.671], [6.022, 6.022, -4.256], [6.022, 2.007, -4.256], [2.007, 6.022, -4.256], [2.007, 2.007, -4.256], [0.0, 6.022, -2.844], [0.0, 2.007, -2.844], [4.015, 6.022, -2.844], [4.015, 2.007, -2.844], [0.0, 0.0, -1.422], [0.0, 4.015, -1.422], [4.015, 0.0, -1.422], [4.015, 4.015, -1.422], [6.022, 0.0, 0.0], [6.022, 4.015, 0.0], [2.007, 0.0, 0.0], [2.007, 4.015, 0.0], [6.022, 6.022, 1.411], [6.022, 2.007, 1.411], [2.007, 6.022, 1.411], [2.007, 2.007, 1.411], [0.0, 6.022, 2.822], [0.0, 2.007, 2.822], [4.015, 6.022, 2.822], [4.015, 2.007, 2.822], [0.0, 0.0, 4.245], [0.0, 4.015, 4.245], [4.015, 0.0, 4.245], [4.015, 4.015, 4.245], [6.023, -0.004, 5.67], [6.023, 4.011, 5.671], [2.008, -0.004, 5.671], [2.008, 4.011, 5.672], [6.021, 6.019, 7.08], [2.006, 2.003, 7.082], [6.021, 2.003, 7.08], [2.006, 6.019, 7.082], [4.014, 2.001, 8.495], [8.026, 2.001, 8.495], [8.027, 6.014, 8.496], [4.014, 6.014, 8.496], [8.03, 8.023, 9.915], [4.014, 8.023, 9.915], [4.014, 4.007, 9.917], [8.03, 4.007, 9.917], [6.022, 3.999, 11.354], [2.007, 8.014, 11.354], [2.007, 3.999, 11.355], [6.022, 8.014, 11.352], [6.019, 6.008, 12.841], [2.004, 6.008, 12.841], [6.019, 1.993, 12.841], [2.004, 1.993, 12.841], [8.025, 6.008, 14.472], [4.011, 6.006, 14.472], [8.025, 1.992, 14.472], [4.011, 1.993, 14.472], [2.003, 4.001, 14.669], [6.019, 4.001, 14.669], [2.005, 8.015, 14.669], [6.018, 8.015, 14.669], [2.005, 1.997, 16.644], [6.019, 6.011, 16.644], [6.019, 1.997, 16.644], [2.005, 6.012, 16.644], [4.011, 4.008, 16.662], [-0.003, -0.006, 16.662], [8.026, 4.009, 16.663], [4.011, 8.023, 16.663], [8.027, 6.013, 18.667], [2.005, 4.005, 18.669], [8.027, 1.998, 18.667], [2.005, 8.019, 18.669], [4.013, 6.013, 18.667], [6.02, 4.005, 18.669], [4.013, 1.998, 18.667], [6.019, 8.019, 18.669], [8.027, 4.006, 20.683], [2.006, 6.012, 20.685], [8.027, 8.021, 20.683], [2.005, 1.997, 20.685], [4.012, 4.006, 20.683], [6.02, 6.012, 20.685], [4.012, 8.021, 20.683], [6.02, 1.997, 20.685], [8.028, 6.01, 22.7], [2.006, 4.003, 22.701], [8.028, 1.996, 22.7], [2.006, 8.017, 22.701], [4.013, 6.01, 22.7], [6.02, 4.003, 22.701], [4.013, 1.996, 22.7], [6.02, 8.017, 22.701]]}, "structure_relaxed_in_r2scan": {"lattice_angstrom": [[8.029, 0.0, 0.0], [0.0, 8.029, 0.0], [4.015, 3.999, 38.496]], "species": ["Cu", "Cu", "Cu", "Cu", "Au", "Au", "Au", "Au", "Au", "Au", "Au", "Au", "Au", "Au", "Au", "Au", "Al", "Al", "Al", "Al", "As", "As", "As", "As", "Ga", "Ga", "Ga", "Ga", "As", "As", "As", "As", "Al", "Al", "Al", "Al", "As", "As", "As", "As", "Ga", "Ga", "Ga", "Ga", "As", "As", "As", "As", "Al", "Al", "Al", "Al", "As", "As", "As", "As", "Ga", "Ga", "Ga", "Ga", "As", "As", "As", "As", "Al", "Al", "Al", "Al", "As", "As", "As", "As", "Ga", "Ga", "Ga", "Ga", "As", "As", "As", "As", "Al", "Al", "Al", "Al", "Au", "Au", "Au", "Au", "Au", "Au", "Au", "Au", "Au", "Au", "Au", "Au", "Cu", "Cu", "Cu", "Cu", "Au", "Au", "Au", "Au", "Au", "Au", "Au", "Au", "Cu", "Au", "Cu", "Au", "Cu", "Au", "Cu", "Au", "Au", "Au", "Au", "Au", "Au", "Au", "Au", "Au"], "cartesian_positions_angstrom": [[-0.002, 4.02, -13.838], [4.012, 0.005, -13.838], [-0.002, 0.005, -13.838], [4.012, 4.02, -13.838], [6.019, 6.027, -13.825], [2.005, 6.027, -13.825], [2.005, 2.012, -13.825], [6.019, 2.012, -13.825], [-0.002, 2.012, -11.882], [-0.002, 6.026, -11.882], [4.013, 6.027, -11.882], [4.013, 2.011, -11.882], [6.021, 0.004, -11.619], [2.005, 0.004, -11.619], [2.006, 4.019, -11.619], [6.02, 4.019, -11.619], [6.021, 2.011, -10.023], [6.021, 6.025, -10.023], [2.007, 2.011, -10.023], [2.006, 6.025, -10.023], [4.014, 6.024, -8.534], [-0.0, 2.009, -8.534], [-0.0, 6.024, -8.534], [4.014, 2.009, -8.534], [4.015, 4.016, -7.101], [4.015, 8.031, -7.101], [0.0, 8.031, -7.101], [0.0, 4.016, -7.101], [6.022, 0.0, -5.674], [6.022, 4.015, -5.674], [2.008, 0.0, -5.674], [2.008, 4.015, -5.674], [6.022, 6.022, -4.256], [6.022, 2.007, -4.256], [2.007, 6.022, -4.256], [2.007, 2.007, -4.256], [0.0, 6.022, -2.844], [0.0, 2.007, -2.844], [4.015, 6.022, -2.844], [4.015, 2.007, -2.844], [0.0, 0.0, -1.422], [0.0, 4.015, -1.422], [4.015, 0.0, -1.422], [4.015, 4.015, -1.422], [6.022, 0.0, 0.0], [6.022, 4.015, 0.0], [2.007, 0.0, 0.0], [2.007, 4.015, 0.0], [6.022, 6.022, 1.411], [6.022, 2.007, 1.411], [2.007, 6.022, 1.411], [2.007, 2.007, 1.411], [0.0, 6.022, 2.822], [0.0, 2.007, 2.822], [4.015, 6.022, 2.822], [4.015, 2.007, 2.822], [0.0, 0.0, 4.245], [0.0, 4.015, 4.245], [4.015, 0.0, 4.245], [4.015, 4.015, 4.245], [6.022, -0.003, 5.668], [6.022, 4.012, 5.668], [2.007, -0.003, 5.668], [2.007, 4.012, 5.669], [6.021, 6.019, 7.089], [2.006, 2.004, 7.089], [6.021, 2.004, 7.088], [2.006, 6.019, 7.089], [4.014, 2.002, 8.507], [8.028, 2.002, 8.507], [8.028, 6.016, 8.507], [4.014, 6.016, 8.507], [8.028, 8.023, 9.935], [4.013, 8.023, 9.935], [4.013, 4.008, 9.935], [8.028, 4.008, 9.935], [6.02, 4.006, 11.368], [2.006, 8.02, 11.368], [2.006, 4.006, 11.368], [6.02, 8.02, 11.367], [6.019, 6.013, 12.858], [2.004, 6.013, 12.858], [6.019, 1.998, 12.858], [2.004, 1.998, 12.858], [8.026, 6.012, 14.454], [4.011, 6.011, 14.454], [8.026, 1.996, 14.454], [4.011, 1.998, 14.454], [2.003, 4.004, 14.72], [6.019, 4.004, 14.72], [2.004, 8.019, 14.72], [6.018, 8.019, 14.72], [2.004, 1.997, 16.665], [6.019, 6.012, 16.665], [6.019, 1.997, 16.665], [2.004, 6.012, 16.665], [4.011, 4.006, 16.677], [-0.004, -0.009, 16.677], [8.026, 4.006, 16.678], [4.011, 8.021, 16.678], [8.026, 6.013, 18.668], [2.004, 4.005, 18.661], [8.026, 1.998, 18.668], [2.004, 8.019, 18.661], [4.012, 6.012, 18.668], [6.019, 4.005, 18.661], [4.012, 1.998, 18.668], [6.019, 8.019, 18.661], [8.026, 4.005, 20.669], [2.004, 6.012, 20.669], [8.026, 8.02, 20.669], [2.004, 1.997, 20.669], [4.012, 4.005, 20.669], [6.019, 6.012, 20.669], [4.012, 8.02, 20.669], [6.019, 1.997, 20.669], [8.027, 6.011, 22.678], [2.005, 4.004, 22.67], [8.027, 1.996, 22.678], [2.005, 8.018, 22.67], [4.012, 6.011, 22.678], [6.019, 4.004, 22.67], [4.012, 1.996, 22.678], [6.019, 8.018, 22.67]]}}, {"contact_face": "(100)", "contact_strains_percent": [0.1, 0.1], "area_angstrom2": 80.6, "formula": "Al25As40Au55Cu15Ga20", "electron_barrier_eV": 1.02, "hole_barrier_eV": 0.72, "interface_energy_J_per_m2": 0.69, "k_mesh": [4, 4, 1], "largest_force_eV_per_angstrom": 0.035, "relaxation_settled": true, "thickest_mixed_layer_angstrom": 0.0, "contact_atoms": 70, "contact_atoms_over_3.6_angstrom_from_the_semiconductors": 50, "structure_from_the_learned_potential": {"lattice_angstrom": [[4.015, 8.029, 0.0], [-8.029, 4.015, 0.0], [-2.047, -0.041, 38.777]], "species": ["Cu", "Cu", "Cu", "Cu", "Au", "Au", "Au", "Cu", "Au", "Au", "Au", "Au", "Au", "Au", "Au", "Au", "Au", "Au", "Au", "Au", "Al", "Al", "Al", "Al", "Al", "As", "As", "As", "As", "As", "Ga", "Ga", "Ga", "Ga", "Ga", "As", "As", "As", "As", "As", "Al", "Al", "Al", "Al", "Al", "As", "As", "As", "As", "As", "Ga", "Ga", "Ga", "Ga", "Ga", "As", "As", "As", "As", "As", "Al", "Al", "Al", "Al", "Al", "As", "As", "As", "As", "As", "Ga", "Ga", "Ga", "Ga", "Ga", "As", "As", "As", "As", "As", "Al", "Al", "Al", "Al", "Al", "As", "As", "As", "As", "As", "Ga", "Ga", "Ga", "Ga", "Ga", "As", "As", "As", "As", "As", "Al", "Al", "Al", "Al", "Al", "Au", "Au", "Au", "Au", "Au", "Au", "Au", "Au", "Au", "Au", "Au", "Au", "Cu", "Au", "Au", "Au", "Cu", "Cu", "Cu", "Cu", "Au", "Au", "Au", "Au", "Au", "Au", "Au", "Au", "Au", "Au", "Cu", "Au", "Cu", "Au", "Cu", "Au", "Cu", "Au", "Cu", "Au", "Au", "Au", "Au", "Au", "Au", "Au", "Au", "Au", "Au", "Au"], "cartesian_positions_angstrom": [[-3.695, 7.508, -13.972], [-1.354, 4.123, -14.0], [1.862, 6.63, -13.942], [-7.045, 5.004, -13.931], [1.35, 3.876, -13.996], [-4.303, 4.471, -13.99], [-1.763, 1.342, -13.928], [-0.562, 9.77, -13.864], [-0.868, 7.085, -13.902], [-3.211, 10.272, -13.788], [-2.585, 5.655, -12.169], [-5.332, 6.351, -12.162], [-3.043, 2.96, -11.957], [-4.976, 9.064, -11.966], [-0.156, 2.618, -11.852], [0.203, 5.362, -11.814], [3.424, 7.855, -11.69], [0.66, 8.154, -11.679], [-2.159, 8.456, -11.664], [-5.83, 3.611, -11.629], [-1.95, 1.666, -10.089], [1.968, 6.34, -10.08], [-6.046, 5.538, -9.945], [-1.973, 6.54, -9.954], [-2.014, 10.034, -9.777], [-4.008, 6.032, -8.587], [-0.009, 1.953, -8.549], [0.011, 6.082, -8.551], [-3.922, 2.0, -8.512], [-4.103, 10.049, -8.497], [-0.002, 4.02, -7.154], [-3.947, 4.033, -7.117], [-4.075, 8.017, -7.107], [0.006, 8.057, -7.049], [-4.013, 12.027, -7.044], [-5.978, 4.017, -5.682], [1.973, 4.011, -5.677], [2.01, 8.03, -5.635], [-1.972, 4.017, -5.677], [-2.041, 8.028, -5.68], [-2.007, 10.037, -4.256], [-6.022, 6.022, -4.256], [2.007, 6.022, -4.256], [-2.007, 2.007, -4.256], [-2.007, 6.022, -4.256], [0.0, 10.037, -2.844], [-4.015, 6.022, -2.844], [-4.015, 10.037, -2.844], [0.0, 2.007, -2.844], [0.0, 6.022, -2.844], [-4.015, 4.015, -1.422], [-4.015, 8.029, -1.422], [0.0, 0.0, -1.422], [0.0, 4.015, -1.422], [0.0, 8.029, -1.422], [-6.022, 4.015, 0.0], [2.007, 4.015, 0.0], [2.007, 8.029, 0.0], [-2.007, 4.015, 0.0], [-2.007, 8.029, 0.0], [-2.007, 10.037, 1.411], [-6.022, 6.022, 1.411], [2.007, 6.022, 1.411], [-2.007, 2.007, 1.411], [-2.007, 6.022, 1.411], [0.0, 10.037, 2.822], [-4.015, 6.022, 2.822], [-4.015, 10.037, 2.822], [0.0, 2.007, 2.822], [0.0, 6.022, 2.822], [-4.015, 4.015, 4.245], [-4.015, 8.029, 4.245], [0.0, 0.0, 4.245], [0.0, 4.015, 4.245], [0.0, 8.029, 4.245], [-6.02, 4.015, 5.676], [2.005, 4.009, 5.674], [2.009, 8.033, 5.667], [-2.007, 4.011, 5.68], [-2.008, 8.02, 5.668], [1.993, 6.025, 7.067], [-1.994, 10.027, 7.071], [-2.022, 6.021, 7.091], [-1.994, 2.002, 7.093], [-6.026, 6.02, 7.098], [-4.017, 10.031, 8.446], [-0.008, 6.051, 8.502], [0.009, 9.99, 8.506], [-4.02, 5.981, 8.52], [0.0, 2.039, 8.528], [-4.042, 8.036, 9.869], [-3.996, 12.023, 9.874], [-3.997, 3.94, 9.937], [-0.014, 4.081, 9.946], [0.004, 8.017, 9.986], [-6.029, 3.902, 11.324], [2.019, 4.092, 11.342], [-2.067, 8.02, 11.373], [2.064, 8.0, 11.388], [-2.011, 4.025, 11.418], [-6.023, 5.995, 12.599], [-1.504, 1.985, 12.749], [-2.527, 6.055, 12.804], [-2.334, 9.967, 12.903], [2.351, 6.051, 12.932], [0.399, 2.116, 14.455], [-4.46, 5.786, 14.494], [-3.857, 11.364, 14.532], [-4.156, 8.601, 14.517], [-1.374, 8.14, 14.626], [1.367, 7.774, 14.708], [1.04, 4.901, 14.774], [-5.056, 2.971, 14.804], [-2.35, 2.585, 14.986], [-1.66, 5.341, 15.001], [-6.278, 4.733, 16.62], [-3.083, 7.063, 16.735], [-5.774, 7.379, 16.691], [2.651, 6.167, 16.759], [-0.47, 3.627, 16.817], [0.107, 9.288, 16.823], [-1.001, 0.891, 16.757], [-2.636, 9.804, 16.769], [-3.501, 4.242, 16.801], [-0.14, 6.582, 16.83], [-4.632, 5.782, 18.756], [0.608, 2.126, 18.846], [1.008, 4.967, 18.795], [-1.813, 5.367, 18.727], [-1.438, 8.162, 18.833], [-4.231, 8.591, 18.8], [-3.794, 11.395, 18.744], [1.422, 7.775, 18.814], [-2.232, 2.564, 18.767], [-5.042, 2.983, 18.735], [-5.826, 7.374, 20.838], [-6.198, 4.552, 20.81], [-0.211, 6.569, 20.799], [-0.602, 3.777, 20.792], [-2.618, 9.783, 20.799], [-3.058, 6.961, 20.806], [-1.008, 0.943, 20.799], [2.598, 6.156, 20.815], [-3.422, 4.166, 20.772], [0.196, 9.382, 20.791], [-4.619, 5.762, 22.891], [0.609, 2.172, 22.824], [1.019, 4.981, 22.869], [-1.826, 5.382, 22.772], [-1.393, 8.176, 22.796], [-4.203, 8.584, 22.855], [-3.84, 11.38, 22.77], [1.411, 7.748, 22.869], [-2.206, 2.534, 22.777], [-5.014, 2.94, 22.81]]}, "structure_relaxed_in_r2scan": {"lattice_angstrom": [[4.015, 8.029, 0.0], [-8.029, 4.015, 0.0], [-2.038, -0.037, 38.809]], "species": ["Cu", "Cu", "Cu", "Cu", "Au", "Au", "Au", "Cu", "Au", "Au", "Au", "Au", "Au", "Au", "Au", "Au", "Au", "Au", "Au", "Au", "Al", "Al", "Al", "Al", "Al", "As", "As", "As", "As", "As", "Ga", "Ga", "Ga", "Ga", "Ga", "As", "As", "As", "As", "As", "Al", "Al", "Al", "Al", "Al", "As", "As", "As", "As", "As", "Ga", "Ga", "Ga", "Ga", "Ga", "As", "As", "As", "As", "As", "Al", "Al", "Al", "Al", "Al", "As", "As", "As", "As", "As", "Ga", "Ga", "Ga", "Ga", "Ga", "As", "As", "As", "As", "As", "Al", "Al", "Al", "Al", "Al", "As", "As", "As", "As", "As", "Ga", "Ga", "Ga", "Ga", "Ga", "As", "As", "As", "As", "As", "Al", "Al", "Al", "Al", "Al", "Au", "Au", "Au", "Au", "Au", "Au", "Au", "Au", "Au", "Au", "Au", "Au", "Cu", "Au", "Au", "Au", "Cu", "Cu", "Cu", "Cu", "Au", "Au", "Au", "Au", "Au", "Au", "Au", "Au", "Au", "Au", "Cu", "Au", "Cu", "Au", "Cu", "Au", "Cu", "Au", "Cu", "Au", "Au", "Au", "Au", "Au", "Au", "Au", "Au", "Au", "Au", "Au"], "cartesian_positions_angstrom": [[-3.715, 7.512, -13.99], [-1.369, 4.13, -14.037], [1.861, 6.616, -13.993], [-7.051, 4.989, -13.952], [1.336, 3.86, -14.011], [-4.298, 4.445, -13.988], [-1.77, 1.334, -13.963], [-0.55, 9.77, -13.854], [-0.854, 7.106, -13.907], [-3.22, 10.267, -13.799], [-2.588, 5.67, -12.167], [-5.351, 6.337, -12.16], [-2.988, 2.972, -11.957], [-5.009, 9.06, -11.98], [-0.159, 2.607, -11.88], [0.188, 5.359, -11.843], [3.418, 7.85, -11.742], [0.668, 8.157, -11.704], [-2.175, 8.472, -11.651], [-5.808, 3.578, -11.614], [-1.979, 1.638, -10.058], [1.988, 6.382, -10.06], [-6.024, 5.457, -9.924], [-1.984, 6.588, -9.941], [-2.005, 10.023, -9.74], [-4.004, 6.023, -8.568], [-0.002, 1.948, -8.562], [0.011, 6.083, -8.558], [-3.918, 1.991, -8.465], [-4.108, 10.048, -8.473], [-0.003, 4.016, -7.168], [-3.94, 4.032, -7.099], [-4.087, 8.01, -7.1], [0.008, 8.044, -7.035], [-4.015, 12.029, -7.041], [-5.98, 4.018, -5.68], [1.963, 4.01, -5.676], [2.011, 8.029, -5.631], [-1.964, 4.02, -5.673], [-2.047, 8.026, -5.68], [-2.007, 10.037, -4.256], [-6.022, 6.022, -4.256], [2.007, 6.022, -4.256], [-2.007, 2.007, -4.256], [-2.007, 6.022, -4.256], [0.0, 10.037, -2.844], [-4.015, 6.022, -2.844], [-4.015, 10.037, -2.844], [0.0, 2.007, -2.844], [0.0, 6.022, -2.844], [-4.015, 4.015, -1.422], [-4.015, 8.029, -1.422], [0.0, 0.0, -1.422], [0.0, 4.015, -1.422], [0.0, 8.029, -1.422], [-6.022, 4.015, 0.0], [2.007, 4.015, 0.0], [2.007, 8.029, 0.0], [-2.007, 4.015, 0.0], [-2.007, 8.029, 0.0], [-2.007, 10.037, 1.411], [-6.022, 6.022, 1.411], [2.007, 6.022, 1.411], [-2.007, 2.007, 1.411], [-2.007, 6.022, 1.411], [0.0, 10.037, 2.822], [-4.015, 6.022, 2.822], [-4.015, 10.037, 2.822], [0.0, 2.007, 2.822], [0.0, 6.022, 2.822], [-4.015, 4.015, 4.245], [-4.015, 8.029, 4.245], [0.0, 0.0, 4.245], [0.0, 4.015, 4.245], [0.0, 8.029, 4.245], [-6.019, 4.019, 5.667], [2.003, 4.004, 5.667], [2.009, 8.033, 5.658], [-2.008, 4.011, 5.673], [-2.01, 8.022, 5.658], [1.992, 6.023, 7.06], [-1.99, 10.029, 7.064], [-2.023, 6.024, 7.085], [-1.994, 1.998, 7.088], [-6.024, 6.018, 7.098], [-4.014, 10.032, 8.431], [-0.01, 6.064, 8.488], [0.011, 9.98, 8.496], [-4.017, 5.98, 8.516], [-0.002, 2.039, 8.52], [-4.04, 8.042, 9.859], [-4.0, 12.019, 9.862], [-3.992, 3.929, 9.922], [-0.022, 4.093, 9.92], [0.001, 8.015, 9.99], [-6.029, 3.907, 11.293], [2.011, 4.102, 11.296], [-2.075, 8.019, 11.374], [2.067, 8.014, 11.377], [-2.01, 4.03, 11.386], [-6.022, 6.008, 12.563], [-1.454, 2.006, 12.725], [-2.576, 6.037, 12.786], [-2.361, 9.991, 12.866], [2.365, 6.041, 12.888], [0.418, 2.133, 14.439], [-4.484, 5.791, 14.479], [-3.853, 11.363, 14.538], [-4.161, 8.622, 14.504], [-1.371, 8.126, 14.644], [1.381, 7.778, 14.735], [1.027, 4.958, 14.78], [-5.058, 2.936, 14.813], [-2.335, 2.569, 14.975], [-1.68, 5.349, 14.996], [-6.27, 4.72, 16.62], [-3.111, 7.105, 16.724], [-5.785, 7.397, 16.689], [2.669, 6.165, 16.774], [-0.458, 3.641, 16.81], [0.12, 9.279, 16.834], [-0.985, 0.877, 16.774], [-2.62, 9.813, 16.803], [-3.497, 4.228, 16.809], [-0.141, 6.57, 16.852], [-4.638, 5.788, 18.741], [0.61, 2.118, 18.851], [1.013, 4.965, 18.801], [-1.819, 5.368, 18.696], [-1.43, 8.145, 18.848], [-4.225, 8.593, 18.837], [-3.779, 11.392, 18.779], [1.432, 7.774, 18.823], [-2.223, 2.559, 18.75], [-5.036, 2.981, 18.745], [-5.819, 7.365, 20.84], [-6.176, 4.572, 20.827], [-0.208, 6.557, 20.816], [-0.602, 3.784, 20.791], [-2.606, 9.784, 20.817], [-3.054, 6.917, 20.814], [-1.007, 0.967, 20.81], [2.589, 6.158, 20.829], [-3.416, 4.158, 20.766], [0.205, 9.398, 20.799], [-4.621, 5.77, 22.942], [0.612, 2.17, 22.851], [1.027, 4.972, 22.887], [-1.832, 5.372, 22.796], [-1.398, 8.175, 22.789], [-4.201, 8.584, 22.863], [-3.844, 11.383, 22.786], [1.415, 7.75, 22.864], [-2.197, 2.536, 22.788], [-5.02, 2.937, 22.821]]}}], "notes_on_the_results": {"notes": ["the search could add or remove atoms at the chemical potentials given, as if from a reservoir, and the interface energy includes what that gained; had the two crystals been their only source, with pure elements left over or the alloy's proportions shifted, the same cells would give 0.77 J/m², or less if those elements reacted in turn", "along (001) this ordered alloy is a stack of pure planes, and the search tried only three of each face's four endings, so which parent compound's layer meets the contact, and a surplus of up to a plane, may come from that limit or from only a slight preference"]}, "run_times": ["structure search with the learned potential PET-MAD, 3 runs (124 to 155 atoms): 485 to 688 s each on 16 vCPUs (AMD EPYC).", "r²SCAN relaxation in our DFT code, 2 runs (124 to 155 atoms): 129 to 233 s each on 16 vCPUs (AMD EPYC).", "r²SCAN single point in our DFT code (124 atoms): 1,042 s on 16 vCPUs (AMD EPYC).", "r²SCAN single point in our DFT code (155 atoms): 256 s on 60 vCPUs (Intel Xeon)."]}